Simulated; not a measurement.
{"formula": "C10H17N3O5", "space_group": "P-1", "property": "orbital make-up of the electronic states", "method": {"name": "r²SCAN+rVV10, with Löwdin's projections of the states", "program": "our DFT code", "known_error": "In our tests on 61 crystals, our DFT code and VASP agreed within 0.05 eV on a centre and 1 point on a share nine times in ten, but another choice of orbitals often changes a share by 10 to 60% of itself, and typically moves a centre by 0.1 eV, or by 0.3 for an early metal's d and 0.7 for a metal's p."}, "notes": ["Our DFT code projects the states on free atoms' orbitals, made orthogonal by Löwdin's method, and our own script averages over energy, so counts and shares are approximate.", "A shell's centre is the mean energy of the middle 80% of its filled states, over all its element's atoms, and its marks are the means around their 10% and 90% points. Its count includes its share of the bonds, so a formally empty shell has one too.", "What a shell has below the lowest energy that is counted, as in the 2s bands of N, O and F, is left out, so its count can be short.", "Energies are from the valence-band top, and states are counted down to −12 eV. A shell may have gaps between its marks, so its centre is a mean and needn't be a level. Weight in a distant band can pull a mark far out, and the centre too.", "The shares of the highest filled and the lowest empty state are means over any states that are degenerate with them. Those within 0.3 eV can differ, since a flatter band nearby can outweigh that state.", "The rest of the states lies in shells that aren't named, such as most elements' outer s, or in no orbital, as between the atoms.", "The remaining notes are on the crystal's structure and ground state.", "In a crystal of molecules, the gap in r²SCAN+rVV10 was typically 35 to 45% narrower than by G₀W₀ in our tests."], "values": {"filled_shells": {"C 2p": {"electrons_per_atom": 2.7, "centre_eV": -4.93, "lower_mark_eV": -9.5, "upper_mark_eV": -1.3}, "H 1s": {"electrons_per_atom": 0.6, "centre_eV": -5.9, "lower_mark_eV": -10.0, "upper_mark_eV": -2.7}, "O 2p": {"electrons_per_atom": 4.8, "centre_eV": -2.64, "lower_mark_eV": -6.8, "upper_mark_eV": -0.2}, "N 2p": {"electrons_per_atom": 3.9, "centre_eV": -5.78, "lower_mark_eV": -9.3, "upper_mark_eV": -1.1}}, "shares_within_0.3_eV_of_the_valence_band_top_percent": {"O 2p": 70, "C 2p": 17, "N 2p": 9, "H 1s": 1, "the rest": 4}, "shares_within_0.3_eV_of_the_conduction_band_bottom_percent": {"C 2p": 66, "N 2p": 17, "O 2p": 11, "H 1s": 1, "the rest": 5}, "shares_of_the_highest_filled_state_percent": {"O 2p": 66, "N 2p": 15, "C 2p": 12, "H 1s": 1, "the rest": 6}, "shares_of_the_lowest_empty_state_percent": {"C 2p": 62, "N 2p": 22, "O 2p": 10, "H 1s": 1, "the rest": 5}}, "structure": {"cell": {"a": 7.349, "b": 8.458, "c": 10.646, "alpha": 109.74, "beta": 102.66, "gamma": 100.32}, "sites": [["C", "2i", 0.0307, 0.2141, 0.0029], ["C", "2i", 0.0496, 0.7862, 0.2602], ["C", "2i", 0.086, 0.1296, 0.7794], ["C", "2i", 0.0883, 0.7863, 0.4054], ["C", "2i", 0.1256, 0.1295, 0.9125], ["C", "2i", 0.1437, 0.7099, 0.1645], ["C", "2i", 0.3029, 0.6277, 0.2038], ["C", "2i", 0.3745, 0.7336, 0.8196], ["C", "2i", 0.4395, 0.1353, 0.3102], ["C", "2i", 0.4404, 0.6992, 0.6899], ["H", "2i", 0.0386, 0.3383, 0.4221], ["H", "2i", 0.0606, 0.2202, 0.1092], ["H", "2i", 0.1439, 0.4379, 0.3451], ["H", "2i", 0.1559, 0.0638, 0.7052], ["H", "2i", 0.2273, 0.0631, 0.946], ["H", "2i", 0.1899, 0.4823, 0.7403], ["H", "2i", 0.2431, 0.5933, 0.9165], ["H", "2i", 0.258, 0.7973, 0.8144], ["H", "2i", 0.2737, 0.2481, 0.4247], ["H", "2i", 0.3138, 0.071, 0.4553], ["H", "2i", 0.3081, 0.0759, 0.2204], ["H", "2i", 0.3129, 0.641, 0.5968], ["H", "2i", 0.4094, 0.5068, 0.8488], ["H", "2i", 0.4734, 0.3947, 0.3157], ["H", "2i", 0.4778, 0.9595, 0.6902], ["H", "2i", 0.4927, 0.2594, 0.527], ["H", "2i", 0.4938, 0.8145, 0.9148], ["O", "2i", 0.0217, 0.3361, 0.5814], ["O", "2i", 0.0887, 0.3221, 0.3414], ["O", "2i", 0.2161, 0.913, 0.5029], ["O", "2i", 0.321, 0.6045, 0.3169], ["O", "2i", 0.4042, 0.5918, 0.1236], ["N", "2i", 0.1029, 0.7098, 0.0356], ["N", "2i", 0.2989, 0.567, 0.8322], ["N", "2i", 0.3769, 0.1808, 0.4383]], "relaxed_in": "r²SCAN+rVV10", "starting_structure": "a measured one from the Crystallography Open Database"}, "ground_state": {"method": "r²SCAN+rVV10", "program": "our DFT code", "energy_above_hull_meV_per_atom": 125, "magnetic_order": "none"}, "run_times": {"this_property": ["Our DFT code, r²SCAN+rVV10 single point with density of states (70 atoms, 48 k-points, 384-point k-mesh for the density of states): 4.1 min on 16 vCPUs (Intel Xeon)."]}}